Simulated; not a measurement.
{"formula": "BaAsTeO6", "space_group": "P312", "property": "relaxed structure and formation energy", "method": {"name": "r²SCAN", "program": "dft", "known_error": "On oxides and halides in our tests, it missed measured formation enthalpies by 0.07 eV per atom and volumes by 1% on average. Its competing phases and elements may have used any of our builds. Put on one zero, their energies agreed within 0.13 meV per atom in nine of ten, but about one magnetic run in fifty ended in another state."}, "notes": ["A learned potential took the relaxation's first steps, and DFT finished it. No distortion of lower symmetry was looked for, except any that an order of spins or orbitals brings, so the crystal may be unstable against one.", "The values with spin–orbit coupling rest on a further run, with no atom moved and the spins started along c. All the others leave it out.", "The hull is built from a list of measured and predicted phases of these elements, in the same method. Most of those were relaxed by a learned potential and then loosely by DFT, which in a few left the potential's cell as it was.", "The states at the Fermi level are averaged over about 0.1 eV.", "Our list of phases has no other structure of this formula, so none was compared.", "Without a U, r²SCAN can turn an insulating oxide or halide with moments into a metal.", "r²SCAN can give a metal moments that are too large, or that the real one lacks, and can choose the wrong order."], "caution": "Some of these results are doubtful; see the notes after them.", "structure": {"cell": {"a": 5.251, "c": 5.765}, "sites": [["Ba", "1a", 0, 0, 0], ["As", "1d", "1/3", "2/3", 0.5], ["Te", "1f", "2/3", "1/3", 0.5], ["O", "6l", 0.0291, 0.4009, 0.6879]], "relaxed_in": "r²SCAN", "before_relaxation": {"source": "a calculated one from the Alexandria database", "space_group": "P312", "cell": {"a": 5.326, "c": 5.815}, "sites": [["Ba", "1a", 0, 0, 0], ["As", "1d", "1/3", "2/3", 0.5], ["Te", "1f", "2/3", "1/3", 0.5], ["O", "6l", 0.0263, 0.4028, 0.69]]}}, "values": {"formation_energy_eV_per_atom": -1.644, "energy_above_hull_meV_per_atom": 154, "cohesive_energy_eV_per_atom": 4.34, "band_gap_eV": 0.0, "states_at_fermi_level_per_eV_per_atom": 0.3, "unenhanced_sommerfeld_coefficient_mJ_per_K2_per_mol_of_atoms": 0.71, "density_g_per_cm3": 5.26, "volume_Å3_per_atom": 15.29, "magnetic_order": "ferromagnetic", "kind_of_order_is_decided_in_this_method": false, "net_moment_μB_per_formula_unit": 0.68, "formation_energy_with_spin_orbit_eV_per_atom": -1.635, "band_gap_with_spin_orbit_eV": 0.0, "states_at_fermi_level_with_spin_orbit_per_eV_per_atom": 0.3, "dimensions_of_bonding": 3, "is_polar": false, "nearest_neighbours_Å": {"As–O": 1.86, "Te–O": 2.06, "Ba–O": 2.71}, "neighbours": {"Ba": "6 O at 2.71 Å [BaO₆ octahedron, angles 81 to 103°]", "As": "6 O at 1.86 Å [AsO₆ octahedron, angles 84 to 99°]", "Te": "6 O at 2.06 Å [TeO₆ octahedron, angles 74 to 99°]", "O": "1 As at 1.86 Å, 1 Te at 2.06 Å (As–O–Te 101°) and 1 Ba at 2.71 Å"}, "lowest_mixture_of_other_formulas": [{"formula": "BaAs2O6", "space_group": "P6_3/mcm", "share_of_atoms": 0.5, "formation_energy_eV_per_atom": -1.915, "structure_is_by_analogy": true}, {"formula": "BaTe2O6", "space_group": "Cmcm", "share_of_atoms": 0.5, "formation_energy_eV_per_atom": -1.68, "structure_is_from": "the Materials Project"}], "energy_above_that_mixture_meV_per_atom": 154}, "notes_on_the_results": {"notes": ["Through its 6 O, Ba shares corners with 6 As and 6 Te. Through its 6 O, As shares edges with 3 Te, and corners with 6 Ba. Through its 6 O, Te shares edges with 3 As, and corners with 6 Ba.", "The formation energy is relative to bcc Ba, black As (not its usual form), trigonal Te and O₂ molecules.", "The magnetic order is undecided, since no order with opposed spins was tried.", "By the formula's charges, its Te has a partly filled s shell, so in the real crystal those ions may split into two valences, and have no moments. In our tests the lowest forms of BaBiO₃, SrBiO₃ and BiO₂ had two Bi sites and no moments."]}, "run_times": {"relaxation_and_ground_state": ["The learned potential PET-MAD, first guess at the structure, which DFT may not use (9 atoms): 10 s on 4 vCPUs (Intel Xeon).", "r²SCAN single point, 5 runs (9 atoms): from 8 s (150 k-points, light settings) to 25 s (900 k-points) on 4 vCPUs (AMD EPYC), summing to 69 s.", "r²SCAN single point (9 atoms, 900 k-points, spin-polarised): 14 s on 16 vCPUs (AMD EPYC).", "r²SCAN relaxation, 2 runs (9 atoms, 7×7×7 k-mesh): 12 s (6 steps) and 19 s (spin-polarised, 5 steps) on 16 vCPUs (AMD EPYC).", "r²SCAN single point with band energies, 3 runs (9 atoms, 900 k-points, spin-polarised): from 19 s (bands at 24 k-points) to 20 s (bands at 27 k-points) on 16 vCPUs (AMD EPYC), summing to 59 s.", "r²SCAN single point with density of states (9 atoms, 180 k-points, 1,440-point k-mesh for the density of states, spin-polarised): 16 s on 16 vCPUs (AMD EPYC).", "r²SCAN+SOC single point with density of states (9 atoms, 180 k-points, 1,440-point k-mesh for the density of states): 47 s on 16 vCPUs (AMD EPYC).", "Together these used 50 vCPU-minutes."]}}